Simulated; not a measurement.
{"formula": "Ba4Ti3O10", "space_group": "Fmm2", "property": "point defect", "of": {"defect": "interstitial O"}, "method": {"name": "r²SCAN supercell at one k-point, searched from several starting structures in PBEsol, relaxed in VASP, given its energies by single points in our DFT code, corrected for its size, and set against HSE06's band edges", "program": "VASP 6.6.1 for the supercells' structures, with our DFT code for their energies, our DFT code for the band edges and the permittivity, and pydefect 0.10.1 for the correction", "known_error": "This sort of defect wasn't checked systematically, but donors' levels deeper than 0.1 eV were 0.4 eV from measured ones on average, and anion vacancies' 0.6 eV; formation energies were 0.5 eV off for Schottky and Frenkel pairs, nearly all in halides, and a like calculation of neutral oxygen vacancies was 0.8 eV off. All those tests but the oxygen vacancies' had VASP's energies for the supercells, and not our DFT code's. The cells weren't relaxed again in our DFT code, which would usually change the energies only slightly. A capture's relaxation and emission peak are more sensitive to that."}, "notes": ["Charges from +4 to −2 were calculated, in a supercell of 85 atoms whose images lie 9.0 Å apart. There, at one mean-value k-point, away from Γ, VASP relaxed 22 defect structures with PBEsol, and then, with r²SCAN, the best at each charge that the defect held. A relaxation stops, often at its first step in the second functional, once it is predicted to gain under 4 meV more in the first or 8 meV in the second, and that gain is counted. One that runs out of steps may have up to 50 meV left. The size correction (after Kumagai and Oba) uses a static permittivity of 29 to 44 by axis.", "The remaining notes are on the crystal's structure and ground state.", "The gap in r²SCAN is typically 20 to 30% too narrow, by our tests."], "structure": {"cell": {"a": 5.701, "b": 29.168, "c": 5.722}, "sites": [["Ba", "8c", 0, 0.0677, 0], ["Ba", "8c", 0, 0.2016, 0.0016], ["Ti", "4a", 0, 0, 0.4855], ["Ti", "8c", 0, 0.1374, 0.4879], ["O", "8c", 0, 0.068, 0.5158], ["O", "8c", 0, 0.2036, 0.5152], ["O", "8d", 0.244, 0, 0.2691], ["O", "16e", 0.2446, 0.1369, 0.2669]], "relaxed_in": "r²SCAN", "starting_structure": "a calculated one from the Materials Project"}, "values": {"host_band_gap_eV": 3.84, "stable_charges": [2, 0, -2], "transition_levels": [{"charges": "+2/0", "above_valence_band_eV": 0.35, "below_conduction_band_eV": 3.49}, {"charges": "0/-2", "above_valence_band_eV": 2.2, "below_conduction_band_eV": 1.64}], "formation_energy_with_fermi_level_at_valence_band_top_eV": {"+4": 1.46, "+3": 1.24, "+2": 1.18, "+1": 1.82, "0": 1.88, "-1": 4.39, "-2": 6.29}, "formation_energy_with_fermi_level_in_mid_gap_eV": 1.88, "growth_for_these_energies": {"favours_the_defect": "most", "chemical_potentials_from_elements_at_0_K_eV": {"O": -1.1}, "in_equilibrium_with": ["O₂ gas at 1000 K and 1 bar"]}, "opposite_growth": {"chemical_potentials_from_elements_at_0_K_eV": {"O": -5.41}, "in_equilibrium_with": ["solid Ba₂TiO₄ from the Materials Project", "solid BaTiO₃ from the Materials Project", "solid Ti₂O from the Materials Project"], "adds_to_formation_energy_eV": 4.31}, "capture_of_a_carrier": {"charge_before": -1, "captures": "electron", "zero_phonon_line_eV": 1.94, "relaxation_energy_eV": 1.14, "mean_phonon_energy_meV": 55, "huang_rhys_factor": 20.6, "classical_barrier_to_nonradiative_capture_eV": 0.14, "emission_peak_if_radiative_eV": 0.8, "emission_width_at_300_K_eV": 0.67}}, "ground_state": {"method": "r²SCAN", "program": "our DFT code", "energy_above_hull_meV_per_atom": 3, "magnetic_order": "none"}, "notes_on_the_results": {"notes": ["Aligned by the mean electrostatic potential, HSE06's valence-band top lies 0.72 eV below r²SCAN's, and its conduction-band bottom 0.43 eV above r²SCAN's, whose gap is 2.69 eV with the supercell's settings. Unless it is said below, a deep level stays put while those edges move, so its depth changes by that edge's shift.", "The formation energies and levels are from single points in our DFT code with r²SCAN, at the same k-point, on the structures that VASP relaxed: the perfect cell's and the defect's at charges of +4, +3, +2, +1, 0, −1 and −2. The elements' energies are our DFT code's too, as the chemical potentials are. The structures, the spins, the orbitals that decide which states count and the relaxation that follows a capture are VASP's. So are r²SCAN's own gap and band edges above, and the energy by which the perfect crystal traps a carrier, which therefore compares only roughly with the energies here.", "The level (+2/0) takes more than one electron at once (negative U), and there the charge +1 lies 0.29 eV higher. The level (0/−2) takes more than one electron at once (negative U), and there the charge −1 lies 0.30 eV higher.", "At a charge of −2, it has 4 Ba at 2.41 Å and 4 O at 2.69 to 2.73 Å. At a charge of 0, it has 1 O at 1.46 Å. At a charge of +2, it has 2 O at 1.48 Å.", "These energies put the crystal 3 meV per atom above its competing phases of other formulas, which is within the functional's error, so it is taken as level with them, which narrows the chemical potentials' range or fixes them. From its element at 0 K, whatever else that would form, it costs 1.10 eV less.", "At a charge of −1 the defect can capture an electron from the conduction-band bottom, which frees 1.94 eV. The atoms then move, by 3.1 amu^½ Å in mass-weighted distance, and give 1.14 eV to phonons, so the emission peaks at 0.80 eV. Of that relaxation, 0.26 eV is the correction for the cell's size, mostly for the ions' polarisation beyond it. The motion and its forces are only those within the cell. By the forces that set off that motion, the phonons' mean energy is 55 meV, and so the Huang–Rhys factor is 21. That makes the band 0.59 eV wide at half its height in the cold, and 0.67 eV at 300 K. The two states' parabolas cross 0.14 eV up, which is the classical barrier to capture without light. Any error in HSE06's gap passes into these energies. This capture is at the level (−1/−2), 1.90 eV above the valence-band top and 1.94 eV below the conduction-band bottom. That isn't among the levels above, since the state at a charge of −1 misses being stable by 0.30 eV where it comes nearest. In that state, with one unpaired electron and 63% of the atoms' spin on one O, it has 4 O at 2.29 to 2.78 Å and 4 Ba at 2.45 to 2.57 Å. Stiff modes rule the phonons' mean energy, so the Huang–Rhys factor is a lower bound. The electron is taken from its band's edge, though by this method it first traps itself in this crystal, by 0.37 eV, which would lower the zero-phonon line by as much. In our tests in GaN, this method's emission peaks were 0.15 to 0.9 eV too low.", "O₂ is taken as no richer than at 1000 K and 1 bar, and all else is at 0 K. With the Fermi level less than 0.70 eV below the conduction-band bottom its energy is below zero, so it would form until it had pushed the Fermi level back.", "At a charge of +4 and +3, where it isn't stable, the last carriers may be the band's own, which only so small a cell holds near the defect. The level (+2/0) lies inside r²SCAN's own valence band, and would leave the gap if it moved with that edge to HSE06's. By this method, the last hole at a charge of +2 is bound hardly more deeply, if at all, than one that traps itself in the perfect crystal, which gains 0.42 eV with its self-interaction avoided. So it may belong or pass to the host, and that charge may not be stable. Each charge's spin was chosen at a k-point that splits degenerate levels, and in PBEsol unless another came close there, so a higher one may be the true one. Only its likeliest places were calculated, so a lower one may have been missed. Only the nearest neighbours are listed, so longer bonds may be left out. In such a compound of Ti, HSE06's gap may be too wide as well as too narrow, and the levels' depths err with it. The edges' error also passes into the formation energies of charged states, and of those with a shallow or localised carrier."]}, "run_times": {"this_property": ["Our DFT code, r²SCAN single point, 9 runs: from 17 s (17 atoms, 40 k-points) to 6.2 min (86 atoms, 1 k-point, spin-polarised, charged cell) on 4 vCPUs, summing to 26 min.", "Our DFT code, HSE06 single point with band energies (17 atoms, 49 k-points, bands at 4 k-points): 2.2 min on 16 vCPUs (AMD EPYC).", "Our DFT code, r²SCAN single point with band energies (17 atoms, 81 k-points, bands at 4 k-points): 24 s on 4 vCPUs (AMD EPYC).", "Our DFT code, r²SCAN DFPT Γ-point phonons, permittivity and Born charges with their ground state (17 atoms, 60 k-points, further k-points of its own for the field's response): 45 s on 16 vCPUs (AMD EPYC).", "pydefect, finite-size charge corrections, 27 runs: 2 to 4 s each on 4 vCPUs (AMD EPYC), summing to 72 s.", "Its runs, timed or not, include those on the perfect crystal, and any on an element, but not those behind its hull of competing phases."]}}